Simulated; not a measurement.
{"formula": "TeO2", "space_group": "C2", "property": "lattice thermal conductivity", "of": {"temperature_K": 600}, "method": {"name": "the phonons' Boltzmann equation with three-phonon, four-phonon and isotope scattering, and wave-like tunnelling between branches, on forces from r²SCAN", "program": "The DFT code, phono3py 4.13 and FourPhonon 1.3, with our own scripts for the force constants", "known_error": "In our tests near 300 K, some in PBEsol, crystals that were too anharmonic for this method or had imaginary modes came out at 0.3 to 4 times the measured value."}, "notes": ["An element's sites are numbered in the order in which the structure lists them.", "Wavevectors q are in the reciprocal axes of the conventional cell.", "The values leave out spin–orbit coupling.", "The remaining notes are on the crystal's structure and ground state.", "The gap in r²SCAN is typically 20 to 30% too narrow, by our tests."], "caution": "Some of these results are doubtful; see the notes after them.", "structure": {"cell": {"a": 7.683, "b": 4.657, "c": 5.363, "beta": 95.55}, "sites": [["Te", "4c", 0.1365, 0, 0.2728], ["O", "2a", 0, 0.7901, 0], ["O", "2b", 0, 0.7952, 0.5], ["O", "4c", 0.1959, 0.214, 0.6871]], "relaxed_in": "r²SCAN", "starting_structure": "a calculated one from the Alexandria database"}, "values": {"conductivity_W_per_m_K": null}, "ground_state": {"method": "r²SCAN", "program": "dft", "energy_above_hull_meV_per_atom": 35, "magnetic_order": "none"}, "notes_on_the_results": {"notes": ["The conductivity isn't settled, since at 600 K the calculated widths of its phonons are on average 15.8% of their frequencies, counting none as over 100%, and we trust this perturbation theory only up to 8%. The fitted force constants give no imaginary phonon.", "The solution itself came to 0.97 W/(m K), as a mean over directions. That and the figures below may be far off, and count as no values. In our tests, crystals that were too anharmonic mostly came out at 0.4 to 0.9 times their measured conductivities, but CuI at 4 times. The force constants were fitted to the forces in 244 randomly displaced supercells, with Born charges found by perturbation theory with r²SCAN.", "By direction, the solution came to 1.02 W/(m K) along a, 0.67 along b and 1.17 along c, and its principal values are 0.67, 0.81 and 1.44. The lowest lies along b.", "The heat capacity is 2.42 MJ/(m³ K). In displacements as large as classical thermal motion's, the cubic forces are 21% of the harmonic ones. The strongest bonds set that figure, which says little of a loosely held atom. Over all the modes, most of which carry little heat, the phonons' widths are on average 15.8% of their frequencies. Four-phonon collisions make 28% of the scattering of those that carry the heat.", "Half of the heat is carried by phonons below 59 cm⁻¹, and nine tenths below 381, in a spectrum that reaches 788 and whose widest gap runs from 398 to 468. Half is carried by free paths of over 1.0 nm, in modes that hold 4.4% of the heat capacity. Half is carried by phonons that are faster than 2.0 km/s, and half by those that live longer than 0.57 ps. These medians follow whichever modes still carry the heat, so more scattering can raise them. Those figures are of the mean over directions. In the worst one, half of the heat is carried by modes that hold 0.60% of the heat capacity, and the carriers' velocities have a median component that way of 1.8 km/s, and their lifetimes a median of 1.0 ps. In the best, those are 4.4%, 1.7 km/s and 0.36 ps.", "By frequency, in steps of 100 cm⁻¹ from zero, the shares of the heat are 62, 11, 9, 7, 0, 3 and 5%, with 2% above 700. By branch, counted from the lowest at each wavevector, the first 6 carry 18, 14, 31, 5, 3 and 1%, and the other 12 together 28%.", "These are the 8 modes with the largest shares of the heat on this mesh of 2,002 wavevectors, each with its number of equivalent wavevectors, its frequency, speed and lifetime, and their joint share: branch 3 at q = (0, 1/13, 0), ×2, 17 cm⁻¹, 3.0 km/s, 35 ps, 5.2%; branch 3 at q = (1/7, 1/13, 0), ×4, 31 cm⁻¹, 3.8 km/s, 5.8 ps, 2.6%; branch 3 at q = (0, 1/13, 1/11), ×4, 32 cm⁻¹, 4.2 km/s, 3.8 ps, 2.0%; branch 3 at q = (1/7, 0, 0), ×2, 15 cm⁻¹, 2.7 km/s, 7.8 ps, 1.1%; branch 3 at q = (0, 0, 1/11), ×2, 26 cm⁻¹, 4.5 km/s, 3.0 ps, 1.0%; branch 3 at q = (1/7, 0, −1/11), ×2, 25 cm⁻¹, 3.5 km/s, 5.1 ps, 1.0%; branch 3 at q = (1/7, 1/13, −1/11), ×4, 31 cm⁻¹, 3.1 km/s, 3.5 ps, 1.0%; branch 1 at q = (1/7, 0, 0), ×2, 9 cm⁻¹, 2.4 km/s, 6.3 ps, 0.7%. The modes nearest Γ also stand for the longer waves that the mesh misses, so their shares, and those of the lowest frequencies, depend on the mesh. The four-phonon rates are sampled at random, so the lifetime and share of a mode that is scattered mostly that way can be far off.", "It would be 29% higher without four-phonon scattering, the same with one isotope of each element, and 2% lower by relaxation times, which treat every collision as resisting the flow. Tunnelling between modes gives 52% of it, or 0.50 W/(m K), which is left out of the shares of the heat above. Our own correction for the longest sound waves, which phono3py's mesh samples poorly, gives 3% of the conductivity. In grains of 100 nm, whose walls scatter every phonon, it is 0.94 W/(m K), or 97% as much. That includes 0.50 W/(m K) of tunnelling, which was calculated again with the walls' scattering added to the modes' widths. Of the heat in those grains, tunnelling aside, half is carried below 67 cm⁻¹ and nine tenths below 524, and the lowest three branches carry 60%. With tunnelling, the conductivity within such a grain is 1.00 W/(m K) along a, 0.61 along b and 1.15 along c. Tunnelling isn't calculated again for the mean values without four-phonon scattering and with one isotope of each element, but is held at 0.50 W/(m K).", "By the fitted force constants, the lowest optical mode at Γ is 104 cm⁻¹, moving the atoms mostly along b, with 77% of its kinetic energy on Te and 23% on O (19% on O3); and the lowest mode of the waves that double the cell, at the zone-boundary point q = (1, 0, 0), is 24 cm⁻¹, moving the atoms mostly along c, with 87% of its kinetic energy on Te and 13% on O. Under 40 cm⁻¹ the fit can be off by tens of cm⁻¹, and can hide a weak instability. A mode can be low because its atoms are heavy, so these shares needn't show which atom is held most loosely.", "At 600 K its phonons are strongly damped. Heat then also shifts their frequencies, which is left out, and can change the value by a third or more.", "A separate calculation of its harmonic spectrum, by frozen waves, found no imaginary mode at its own wavevectors.", "The remaining notes are on the crystal's structure and ground state.", "The crystal lies 35 meV per atom above another structure of this formula, a measured one (COD 1520934) in space group P2_12_12_1.", "Another structure of this formula, a measured one (COD 1530871) in space group P4_32_12, lies 34 meV per atom below the crystal."]}, "run_times": {"this_property": ["Drawing of randomly displaced supercells: 1 s on 4 vCPUs (Intel Xeon).", "r²SCAN single point, 248 runs: from 5 s (18 atoms, 9 k-points) to 21 s (30 atoms, 16 k-points) on 4 vCPUs (AMD EPYC), summing to 41 min.", "r²SCAN DFPT permittivity and Born charges with their ground state (6 atoms, 90 k-points, further k-points of its own for the field's response): 20 s on 4 vCPUs (AMD EPYC).", "phono3py and FourPhonon, phonon Boltzmann transport with three-phonon scattering and randomly sampled four-phonon processes, after a fit of force constants to given forces (6 atoms, 2,002 three-phonon q-points): 6.2 min on 16 vCPUs (AMD EPYC).", "Together these used 4.4 vCPU-hours."]}}